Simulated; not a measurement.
{"title": "On NiF₂(110), one Ni atom takes 2 hfac in exchange for the surface's halide", "sort": "ligand exchange", "process": "A model of a step in thermal atomic layer etching. Materials and reagents are varied systematically, so this pair needn't be a known or workable etch.", "surface": "NiF₂(110). The reacting atom is one of the top Ni atoms, chosen for its low coordination. It starts with 5 F as neighbours, of which no F is terminal.", "notation": "Each energy is that of its equation's right side less the left, so it's negative where energy is released. What isn't in square brackets is a gas. hfac is hexafluoroacetylacetonate.", "series": [{"series": "On fluorides and fluorinated surfaces, a metal atom takes 2 hfac in exchange for the surface's halide", "what_changes": "the surface", "here": "NiF₂(110)"}, {"series": "On the (110) face of a rutile difluoride, a metal atom takes 2 hfac in exchange for the surface's halide", "what_changes": "the compound", "here": "NiF₂"}, {"series": "On NiF₂(110), one Ni atom takes 2 of an anionic ligand in exchange for the surface's halide", "what_changes": "the ligand", "here": "hfac"}, {"series": "On NiF₂(110), one Ni atom takes one hfac after another", "what_changes": "their number", "here": 2}, {"series": "On fluorides and fluorinated surfaces, a metal atom takes as many hfac as its valence", "what_changes": "the surface", "here": "NiF₂(110)"}], "method": {"slab": "The slab was cut from the crystal, at r²SCAN+rVV10's lattice, as a stoichiometric and nonpolar one whose ending the learned potential PET-MAD chose. Both its sides were relaxed in r²SCAN+rVV10 before its lowest atoms were held. Its ions start in high spin, in an antiferromagnetic order. The searches for lower electronic states keep that order, and no Hubbard U is used. For this record DFT relaxed all but the 30 held atoms of the slab's 108 (Ni₃₆F₇₂), in a periodic cell of 11.26 by 11.26 Å at 109° (1.20 nm²) that is 30 Å high.", "dft": "Plane-wave PAW DFT in our DFT code, with a cutoff of 570 eV (around which the plane waves fade out), the Γ point alone, Gaussian smearing of 0.02 eV and a dipole correction. Each gas is one molecule in a box, at the same cutoff. Structures were converged on r²SCAN+rVV10's own forces, to 0.03 eV/Å unless a doubt says otherwise, by our optimiser, in which a learned potential only chooses the next point. Each energy is then a single point with a search for lower electronic states, magnetic ones included. The values in HSE06-D3(BJ), rev-vdW-DF2, RPBE and ωB97M-V are such single points on r²SCAN+rVV10's structures, and not those methods' own minima or saddles. RPBE has no dispersion term, so can put a state that dispersion binds, as it does a large adsorbed molecule, far too high.", "search": "Each changed surface was searched with the potential PET-MAD-S 1.6, learned from r²SCAN without spin, with D3(BJ) added, in 192 to 528 relaxations from random starts, short hot dynamics, ligands placed anew and hops of anions. That potential was shown Mg in place of Ni, and Zn for the reacting atom. The lowest forms were then annealed and ranked again by a second learned potential, for further starts. Only forms in which every ligand is whole and bonded to the reacting atom, and no other metal atom has moved by over 1.6 Å, were counted. Those counts include a deeper search, from new starts and with more moves of anions, for the surface with 2 hfac on its Ni atom and 2 F fewer and the surface without its Ni atom and 2 F. The vacancy was also searched without the limit on moves. More starts were then made from these states' forms and their relatives' (with other ligands, or more or fewer, on this slab or a like one), and most were first relaxed and ranked with a second learned potential. Such a start led DFT to the given form of [the surface with 2 hfac on its Ni atom and 2 F fewer] and [the surface without its Ni atom and 2 F]. This record's counts and times leave out that ranking, and the starts that weren't kept. Molecules' shapes and spins were searched with the learned potential OrbMol-v2. DFT relaxed the lowest one or few of each, and its own lowest is given. A lower form may exist.", "crystal": "The bulk crystal is NiF₂ in the space group P4_2/mnm, relaxed in r²SCAN+rVV10, with a 5×5×7 mesh of k-points. It starts as an antiferromagnet, and its largest moment in μB ends at 1.8 in HSE06-D3(BJ), 1.6 in RPBE, 1.6 in rev-vdW-DF2, 1.7 in r²SCAN+rVV10 and 1.8 in ωB97M-V."}, "known_errors": ["This sort missed our check against the temperatures at which chlorosilanes and TiCl₄ begin to etch fluoride powders, which tests only an order. Over 17 cases, the energy of an atom's whole removal from one flat face in r²SCAN+rVV10 put 28 of 38 like pairs (74%) in the measured order, where the mark was 75% and chance gives 50%. Those cases rest on seven slabs, and no other ligand or sort of surface was tested.", "A search with twice the effort and another seed led DFT to a form of one of the changed surfaces over 0.1 eV lower in 11 of 46 repeated cases (by up to 1.33 eV). Those repeats were made without any deeper search. On halides, slabs with 1.5 to 2.1 times the atoms changed 12 cases' energies by 0.076 eV on average (2.1% of their mean size), and by at most 0.22. VASP, on the same structures and where it found the same total moments, changed 26 cases' energies by 0.035 eV on average (1.3% of their mean size), and by at most 0.18. A finer k-mesh changed 24 cases' energies by 0.007 eV on average (0.2% of their mean size), and by at most 0.08.", "With two or more ligands on the atom, one search alone can miss a far lower form. ", "Molecules and crystals passed our check of the changes between like cases, against measured or tabulated enthalpies, which include the vibrations that these energies lack. r²SCAN+rVV10's mean errors, with their shares of the enthalpies' mean size, were 0.17 eV (5%) for 19 sublimations of halides, 0.10 eV (9%) for 13 gaseous dimers and adducts, 0.31 eV (33%) for 9 gas reactions that each exchange two to four F for Cl (half of it from InF₃ alone) and 0.33 eV (35%) for 4 reactions that form gaseous acetylacetonates. In the first two groups its values mostly lie above the enthalpies. On r²SCAN+rVV10's structures the four shares were 4, 8, 50 and 52% in HSE06-D3(BJ); 11, 10, 39 and 46% in rev-vdW-DF2; 43, 42, 41 and 53% in RPBE; 4, 5, 35 and 24% in ωB97M-V.", "Energies are electronic ones, extrapolated to no smearing, with no zero-point, thermal or entropy terms and no spin–orbit coupling. They hold for this slab and coverage, and the slab's size wasn't varied for this case.", "These are differences between minima. No barrier was calculated, nor any decomposition of the ligands, and each gas is the one written molecule, though some would condense or form larger ones."], "doubts": ["Some of these results are doubtful; see the notes after them."], "values": [{"quantity": "energy to take up the last ligand from its acid", "definition": "[the surface with 1 hfac on its Ni atom and 1 F fewer] + Hhfac → [the surface with 2 hfac on its Ni atom and 2 F fewer] + HF", "eV": {"r²SCAN+rVV10": -0.16, "HSE06-D3(BJ)": 0.22, "rev-vdW-DF2": -0.05, "RPBE": 1.4, "ωB97M-V": -0.1}, "agreement": "The 4 methods with dispersion disagree on the sign, and span 0.38 eV, at least twice the size of r²SCAN+rVV10's value. RPBE, without dispersion, has the opposite sign to r²SCAN+rVV10."}, {"quantity": "energy for the atom to leave with its ligands", "definition": "[the surface with 2 hfac on its Ni atom and 2 F fewer] → [the surface without its Ni atom and 2 F] + Ni(hfac)₂", "eV": {"r²SCAN+rVV10": 4.59, "HSE06-D3(BJ)": 3.74, "rev-vdW-DF2": 2.46, "RPBE": -1.04, "ωB97M-V": 4.77}, "agreement": "The 4 methods with dispersion agree on the sign, and span 2.31 eV, or 50% of r²SCAN+rVV10's value. RPBE, without dispersion, has the opposite sign to r²SCAN+rVV10."}, {"quantity": "energy for the atom to leave as its plain halide", "definition": "[the starting surface] → [the surface without its Ni atom and 2 F] + NiF₂", "eV": {"r²SCAN+rVV10": 5.49, "HSE06-D3(BJ)": 5.05, "rev-vdW-DF2": 3.97, "RPBE": 2.62, "ωB97M-V": 5.47}, "agreement": "The 4 methods with dispersion agree on the sign, and span 1.52 eV, or 28% of r²SCAN+rVV10's value. RPBE, without dispersion, has the same sign as r²SCAN+rVV10."}, {"quantity": "energy of the whole removal from this site", "definition": "[the starting surface] + 2 Hhfac → [the surface without its Ni atom and 2 F] + Ni(hfac)₂ + 2 HF", "eV": {"r²SCAN+rVV10": 3.43, "HSE06-D3(BJ)": 3.37, "rev-vdW-DF2": 1.77, "RPBE": 1.06, "ωB97M-V": 3.76}, "agreement": "The 4 methods with dispersion agree on the sign, and span 1.99 eV, or 58% of r²SCAN+rVV10's value. RPBE, without dispersion, has the same sign as r²SCAN+rVV10."}, {"quantity": "energy of the vacancy's healing", "definition": "[the surface without its Ni atom and 2 F] → [the surface without its Ni atom and 2 F, with its other metal atoms free to change sites]", "eV": {"HSE06-D3(BJ)": -0.96, "rev-vdW-DF2": -0.67, "RPBE": -0.61, "ωB97M-V": -1.03}}, {"quantity": "energy of the whole removal from the bulk crystal", "definition": "[one Ni atom's share of the bulk crystal] + 2 Hhfac → Ni(hfac)₂ + 2 HF", "eV": {"r²SCAN+rVV10": 1.47, "HSE06-D3(BJ)": 1.55, "rev-vdW-DF2": 0.25, "RPBE": -0.03, "ωB97M-V": 1.77}, "agreement": "The 4 methods with dispersion agree on the sign, and span 1.52 eV, or 103% of r²SCAN+rVV10's value."}], "notes": ["With 2 hfac, a form with a ligand on a neighbouring atom may lie lower.", "For Ni(hfac)₂, a form whose total moment is 2 μB larger lies only 0.20 eV higher in r²SCAN+rVV10. The other methods didn't calculate it.", "The energies of leaving and removal are to the vacancy at the atom's own site. Adding the energy of healing gives them once its neighbours have moved.", "HSE06-D3(BJ)'s values are less sure, since the program warned of the surface without its Ni atom and 2 F (dispersion reference change)."], "states": {"about": "All of these are r²SCAN+rVV10's, unless a key names another method. An atom's number is its place in the cell, and a bonded neighbour is any atom within about 1.3 times the sum of the covalent radii. Atoms' moments are Hirshfeld's. A slab's gap and edges are those of the whole thin slab at its k-points, surface states and underside included, so they aren't the material's own. Where a molecule has no bound empty level, its LUMO is a state of its box. The dipole is the whole cell's, and is positive where its positive end is on top. Numbers differ from state to state. Positions are those of the reacting atom, its ligands and their bonded neighbours, or of the atoms around a vacancy, with the vacuum along +z.", "each": [{"state": "the starting surface", "formula": "Ni₃₆F₇₂", "bonded_neighbours_Å": {"Ni36": "F79 1.94, F92 1.97, F89 1.97, F96 1.97, F82 1.97"}, "bonds_that_tie_it_to_the_surface_Å": {"Ni36": [1.94, 1.97, 1.97, 1.97, 1.97]}, "bader_charges_e": {"Ni36": 1.47}, "moments_muB": {"cell": 0.0, "Ni36": 1.75, "sizes on the other Ni": "1.72 to 1.75"}, "gap_eV": {"r²SCAN+rVV10": 1.68, "HSE06-D3(BJ)": 4.32}, "band_edges_from_the_vacuum_eV": {"r²SCAN+rVV10": {"highest_filled": -7.09, "lowest_empty": -5.41}, "HSE06-D3(BJ)": {"highest_filled": -8.61, "lowest_empty": -4.3}}, "dipole_e_Å": 0.01, "positions_Å": "Ni36 -0.57 4.46 13.76; F79 -0.59 4.43 11.82; F82 -2.53 4.34 13.92; F89 1.39 4.58 13.86; F92 -1.09 6.36 13.86; F96 -0.04 2.57 13.92"}, {"state": "the surface with 1 hfac on its Ni atom and 1 F fewer", "formula": "Ni₃₆C₅HO₂F₇₇", "other_starts_relaxed_by_dft_lie_higher_by_eV": [0.14], "bonded_neighbours_Å": {"Ni36": "O108 1.98, F79 1.98, F82 1.99, F96 2.00, F92 2.01, F89 2.02"}, "bonds_that_tie_it_to_the_surface_Å": {"Ni36": [1.98, 1.99, 2.0, 2.01, 2.02]}, "ligands'_bonds_to_metal_atoms_Å": ["hfac: O108–Ni36 1.98, O120–Ni25 2.04, O120–Ni27 2.04"], "rise_from_its_starting_place_Å": 0.06, "bader_charges_e": {"Ni36": 1.49, "O108": -1.18, "O120": -1.24, "sum over the ligands": -0.73}, "moments_muB": {"cell": 0.0, "Ni36": 1.72, "sizes on the other Ni": "1.70 to 1.75"}, "gap_eV": {"r²SCAN+rVV10": 1.67, "HSE06-D3(BJ)": 3.8}, "dipole_e_Å": 0.5}, {"state": "the surface with 2 hfac on its Ni atom and 2 F fewer", "formula": "Ni₃₆C₁₀H₂O₄F₈₂", "other_starts_relaxed_by_dft_lie_higher_by_eV": [0.46, 1.08, 1.37, 1.42], "bonded_neighbours_Å": {"Ni36": "F88 1.96, F95 1.98, F91 1.99, F79 2.06, O133 1.99"}, "bonds_that_tie_it_to_the_surface_Å": {"Ni36": [1.96, 1.98, 1.99, 2.06]}, "ligands'_bonds_to_metal_atoms_Å": ["hfac: O107–Ni21 2.20, O107–Ni30 2.09, O107–Ni36 2.31, O119–Ni19 2.04, O119–Ni21 2.03", "hfac: O121–Ni35 1.93, O133–Ni36 1.99"], "rise_from_its_starting_place_Å": 0.22, "bader_charges_e": {"Ni36": 1.46, "O107": -1.22, "O119": -1.21, "O121": -1.21, "O133": -1.22, "sum over the ligands": -1.4}, "moments_muB": {"cell": 0.0, "Ni36": 1.72, "sizes on the other Ni": "1.71 to 1.75"}, "gap_eV": {"r²SCAN+rVV10": 1.37, "HSE06-D3(BJ)": 2.35}, "band_edges_from_the_vacuum_eV": {"r²SCAN+rVV10": {"highest_filled": -6.55, "lowest_empty": -5.18}, "HSE06-D3(BJ)": {"highest_filled": -7.2, "lowest_empty": -4.85}}, "dipole_e_Å": 0.37, "positions_Å": "Ni19 -1.16 0.93 13.78; Ni21 -3.71 2.76 13.82; Ni30 -2.99 6.37 13.81; Ni35 1.92 2.71 13.79; Ni36 -0.42 4.56 13.99; F79 -0.65 4.42 11.94; F88 1.50 4.67 13.62; F91 -1.03 6.44 13.72; F95 -0.10 2.61 13.86; O107 -2.63 4.49 14.66; C108 -2.80 4.45 15.95; C109 -3.31 5.73 16.64; F110 -4.63 5.72 16.72; F111 -2.81 5.89 17.84; F112 -2.96 6.83 15.89; C113 -2.61 3.37 16.78; C114 -2.36 2.09 16.30; C115 -1.95 0.99 17.30; F116 -2.62 1.14 18.45; F117 -2.23 -0.22 16.80; F118 -0.65 1.07 17.56; O119 -2.49 1.76 15.09; H120 -2.67 3.53 17.85; O121 1.84 2.66 15.71; C122 2.40 3.37 16.58; C123 3.68 2.76 17.19; F124 3.38 2.08 18.31; F125 4.24 1.87 16.33; F126 4.60 3.67 17.49; C127 1.94 4.57 17.10; C128 0.74 5.19 16.76; C129 0.38 6.40 17.65; F130 -0.17 5.94 18.80; F131 1.45 7.13 17.99; F132 -0.51 7.20 17.07; O133 -0.16 4.85 15.93; H134 2.55 5.06 17.85"}, {"state": "Hhfac", "formula": "C₅H₂O₂F₆", "bonded_neighbours_Å": {"H1": "O14 1.01"}, "bader_charges_e": {"H1": 0.65, "O14": -1.16}}, {"state": "HF", "formula": "HF", "bonded_neighbours_Å": {"H1": "F2 0.92"}, "bader_charges_e": {"H1": 0.72, "F2": -0.72}}, {"state": "the surface without its Ni atom and 2 F", "formula": "Ni₃₅F₇₀", "other_starts_relaxed_by_dft_lie_higher_by_eV": [0.14, 0.14, 0.57], "bonded_neighbours_Å": {"F78": "Ni16 1.91, Ni18 1.91", "F91": "Ni27 1.89, Ni30 1.90", "F88": "Ni25 1.89, Ni35 1.90", "F81": "Ni21 1.89, Ni30 1.90", "F95": "Ni19 1.89, Ni35 1.90", "Ni27": "F91 1.89, F98 1.91, F92 1.96, F89 2.01, F90 2.06", "Ni25": "F88 1.89, F97 1.91, F86 1.96, F89 2.01, F87 2.06", "Ni21": "F81 1.89, F96 1.91, F83 1.96, F80 2.01, F82 2.06"}, "moments_muB": {"cell": -2.0, "sizes on the other Ni": "1.72 to 1.76"}, "gap_eV": {"r²SCAN+rVV10": 1.38, "HSE06-D3(BJ)": 4.0}, "dipole_e_Å": 0.45, "positions_Å": "Ni21 -3.81 2.78 13.78; Ni25 2.66 6.13 13.78; Ni27 -0.04 8.06 13.78; F78 -0.59 4.43 11.79; F81 -2.70 4.29 13.97; F88 1.55 4.61 13.94; F91 -1.11 6.51 13.94; F95 -0.04 2.39 13.97"}, {"state": "Ni(hfac)₂", "formula": "NiC₁₀H₂O₄F₁₂", "other_starts_relaxed_by_dft_lie_higher_by_eV": [0.2], "bonded_neighbours_Å": {"Ni1": "O28 1.82, O16 1.82, O2 1.82, O14 1.82"}, "bader_charges_e": {"Ni1": 1.16, "O2": -1.12, "O14": -1.12, "O16": -1.12, "O28": -1.12}, "homo_lumo_gap_eV": {"r²SCAN+rVV10": 2.19, "HSE06-D3(BJ)": 3.93}, "positions_Å": "Ni1 9.00 10.50 11.01; O2 9.37 11.21 9.37; C3 10.00 10.62 8.44; C4 10.13 11.49 7.18; F5 10.80 10.86 6.21; F6 8.92 11.81 6.71; F7 10.78 12.62 7.47; C8 10.55 9.35 8.47; C9 10.41 8.58 9.62; C10 11.00 7.17 9.67; F11 11.61 6.84 8.53; F12 11.89 7.08 10.66; F13 10.03 6.27 9.90; O14 9.83 8.91 10.69; H15 11.07 8.96 7.62; O16 8.63 9.79 12.64; C17 8.00 10.37 13.57; C18 7.86 9.51 14.82; F19 7.20 8.38 14.54; F20 9.07 9.18 15.30; F21 7.19 10.14 15.80; C22 7.46 11.66 13.54; C23 7.59 12.42 12.39; C24 7.00 13.83 12.34; F25 6.39 14.16 13.48; F26 6.10 13.91 11.35; F27 7.96 14.73 12.10; O28 8.17 12.09 11.32; H29 6.93 12.04 14.40"}, {"state": "NiF₂", "formula": "NiF₂", "bonded_neighbours_Å": {"Ni1": "F3 1.70, F2 1.70"}, "bader_charges_e": {"Ni1": 1.26, "F3": -0.63}, "moments_muB": {"molecule": 2.0, "Ni1": 1.64, "F2": 0.18, "F3": 0.18}}, {"state": "the surface without its Ni atom and 2 F, with its other metal atoms free to change sites", "formula": "Ni₃₅F₇₀", "other_starts_relaxed_by_dft_lie_higher_by_eV": [0.0], "bonded_neighbours_Å": {"Ni27": "F91 1.92, F78 1.94, F81 1.98, F99 1.99, F97 2.00", "F78": "Ni27 1.94, Ni16 2.00, Ni18 2.00", "F91": "Ni27 1.92, Ni30 1.92", "F81": "Ni30 1.97, Ni27 1.98, Ni21 2.00", "Ni35": "F74 1.94, F85 1.96, F99 1.96, F93 1.99, F97 1.99", "Ni19": "F95 1.92, F98 1.96, F80 2.02, F94 2.04, F64 2.05, F99 2.05", "Ni25": "F89 1.89, F88 1.92, F86 1.97, F87 2.02, F97 2.03", "F88": "Ni25 1.92, Ni23 1.96"}, "moments_muB": {"cell": -2.0, "sizes on the other Ni": "1.72 to 1.77"}, "gap_eV": {"r²SCAN+rVV10": 1.51, "HSE06-D3(BJ)": 4.19}, "dipole_e_Å": 0.5}]}, "notes_on_the_results": {"doubts": ["In the surface with 2 hfac on its Ni atom and 2 F fewer the ligands come within 3.0 Å of their periodic images, so its energy is that of a crowded layer.", "The relaxation of Ni(hfac)₂ ran out of steps, with a largest force of 0.06 eV/Å."]}, "run_times": ["r²SCAN+rVV10 relaxation in our DFT code, with the learned potential PET-MAD choosing the steps, 14 runs (105 to 134 atoms): 235 to 1,091 s each on 16 vCPUs (AMD EPYC, AMD EPYC 9755, Intel Xeon).", "r²SCAN+rVV10 single point in our DFT code, with a search for lower electronic states, 14 runs (105 to 134 atoms): 161 to 431 s each on 16 vCPUs (AMD EPYC, AMD EPYC 9755, Intel Xeon, Intel Xeon 6975P-C).", "search for low forms with the learned potential PET-MAD and D3(BJ), 8 runs (105 to 134 atoms): 2,012 to 4,202 s each on 16 vCPUs (AMD EPYC, Intel Xeon).", "rev-vdW-DF2 single point in our DFT code, with a search for lower electronic states, 5 runs (105 to 134 atoms): 124 to 238 s each on 16 vCPUs (AMD EPYC, AMD EPYC 9755, Intel Xeon).", "RPBE single point in our DFT code, with a search for lower electronic states, 5 runs (105 to 134 atoms): 66 to 189 s each on 16 vCPUs (AMD EPYC, AMD EPYC 9755, AMD EPYC 9R45, Intel Xeon, Intel Xeon 6975P-C).", "HSE06-D3(BJ) single point in our DFT code, with a search for lower electronic states, 3 runs (105 to 121 atoms): 355 to 1,539 s each on 16 vCPUs (AMD EPYC, Intel Xeon).", "ωB97M-V single point in our DFT code, with a search for lower electronic states, 3 runs (105 to 121 atoms): 1,122 to 6,798 s each on 16 vCPUs (AMD EPYC, Intel Xeon).", "anneals by molecular dynamics, and relaxations with a learned potential, and not DFT, 4 runs (105 to 134 atoms): 107 to 156 s each on one shared H100.", "HSE06-D3(BJ) single point in our DFT code, with a search for lower electronic states, 2 runs (105 to 134 atoms): 24 s each on one H100.", "ωB97M-V single point in our DFT code, with a search for lower electronic states, 2 runs (105 to 134 atoms): 47 to 53 s each on one H100.", "search for a molecule's low forms with the learned potential OrbMol-v2, 4 runs (2 to 29 atoms): 16 to 1,118 s each on 8 vCPUs (AMD EPYC).", "r²SCAN+rVV10 relaxation of a molecule in our DFT code, with the learned potential OrbMol-v2 choosing the steps, 6 runs (2 to 29 atoms): 12 to 1,663 s each on 16 vCPUs (AMD EPYC).", "r²SCAN+rVV10 single point of a molecule in our DFT code, with a search for lower electronic states, 3 runs (15 to 29 atoms): 29 to 101 s each on 16 vCPUs (AMD EPYC).", "rev-vdW-DF2 single point of a molecule in our DFT code, with a search for lower electronic states, 2 runs (15 to 29 atoms): 20 to 55 s each on 16 vCPUs (AMD EPYC).", "RPBE single point of a molecule in our DFT code, with a search for lower electronic states, 2 runs (15 to 29 atoms): 13 to 34 s each on 16 vCPUs (AMD EPYC).", "HSE06-D3(BJ) single point of a molecule in our DFT code, with a search for lower electronic states, 3 runs (3 to 29 atoms): 16 to 39 s each on one H200.", "ωB97M-V single point of a molecule in our DFT code, with a search for lower electronic states, 3 runs (3 to 29 atoms): 18 to 61 s each on one H200.", "r²SCAN+rVV10 single point of a molecule in our DFT code, with a search for lower electronic states, 2 runs (2 to 3 atoms): 32 to 92 s each on 8 vCPUs (AMD EPYC).", "rev-vdW-DF2 single point of a molecule in our DFT code, with a search for lower electronic states, 2 runs (2 to 3 atoms): 18 to 30 s each on 8 vCPUs (AMD EPYC).", "RPBE single point of a molecule in our DFT code, with a search for lower electronic states, 2 runs (2 to 3 atoms): 9 to 20 s each on 8 vCPUs (AMD EPYC).", "HSE06-D3(BJ) single point of a molecule in our DFT code, with a search for lower electronic states (2 atoms): 19 s on 8 vCPUs (AMD EPYC).", "ωB97M-V single point of a molecule in our DFT code, with a search for lower electronic states (2 atoms): 66 s on 8 vCPUs (AMD EPYC).", "r²SCAN+rVV10 single point of the bulk crystal in our DFT code, with a search for lower electronic states (6 atoms): 13 s on 16 vCPUs (Intel Xeon).", "rev-vdW-DF2 single point of the bulk crystal in our DFT code, with a search for lower electronic states (6 atoms): 5 s on 16 vCPUs (AMD EPYC).", "RPBE single point of the bulk crystal in our DFT code, with a search for lower electronic states (6 atoms): 11 s on 16 vCPUs (AMD EPYC).", "HSE06-D3(BJ) single point of the bulk crystal in our DFT code, with a search for lower electronic states (6 atoms): 12 s on one H100.", "ωB97M-V single point of the bulk crystal in our DFT code, with a search for lower electronic states (6 atoms): 13 s on one H100."]}